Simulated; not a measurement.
{"formula": "Gd2AlSiI2", "space_group": "P3m1", "property": "orbital make-up of the electronic states", "method": {"name": "r²SCAN+rVV10, with Löwdin's projections of the states", "program": "our DFT code", "known_error": "In our tests on 61 crystals, our DFT code and VASP agreed within 0.05 eV on a centre and 1 point on a share nine times in ten, but another choice of orbitals often changes a share by 10 to 60% of itself, and typically moves a centre by 0.1 eV, or by 0.3 for an early metal's d and 0.7 for a metal's p."}, "notes": ["Our DFT code projects the states on free atoms' orbitals, made orthogonal by Löwdin's method, and our own script averages over energy, so counts and shares are approximate.", "A shell's centre is the mean energy of the middle 80% of its filled states, over all its element's atoms, and its marks are the means around their 10% and 90% points. Its count includes its share of the bonds, so a formally empty shell has one too.", "r²SCAN puts Gd's filled 4f states about 3 eV too high, and its empty ones too low.", "Energies are from the Fermi level, and states are counted down to −12 eV, or −17 for Gd 5d, Al 3p, Si 3p and I 5p. A shell may have gaps between its marks, so its centre is a mean and needn't be a level. Weight in a distant band can pull a mark far out, and the centre too.", "Densities of states are of both spins, and are converged to about 5%, except beside narrow peaks and in dips. Those at the Fermi level are averaged over about 0.1 eV, so beside a steep edge they take in its tail.", "The rest of the states lies in shells that aren't named, such as most elements' outer s, or in no orbital, as between the atoms. Most metals' empty p shells aren't projected on, so their neighbours' counts and shares take in part of that weight.", "The d shell of Gd is wide enough to take in part of the neighbours' states, so its weight in the filled states and at the Fermi level can be too high.", "These states are calculated without spin–orbit coupling, which would split Gd 4f and I 5p.", "The remaining notes are on the crystal's structure and ground state.", "Without a U, r²SCAN+rVV10 can turn an insulating oxide or halide with moments into a metal."], "caution": "The crystal's structure or ground state is in some doubt; see the notes after the results.", "values": {"filled_shells": {"Gd 5d": {"electrons_per_atom": 2.2, "centre_eV": null, "lower_mark_eV": null, "upper_mark_eV": -0.5}, "Gd 4f": {"electrons_per_atom": 7.1, "centre_eV": -5.8, "lower_mark_eV": -5.9, "upper_mark_eV": -5.7}, "Al 3p": {"electrons_per_atom": 2.2, "centre_eV": null, "lower_mark_eV": null, "upper_mark_eV": -1.0}, "Si 3p": {"electrons_per_atom": 3.0, "centre_eV": -3.5, "lower_mark_eV": -6.3, "upper_mark_eV": -1.8}, "I 5p": {"electrons_per_atom": 5.2, "centre_eV": -3.91, "lower_mark_eV": -5.0, "upper_mark_eV": -2.8}}, "states_at_the_fermi_level_per_eV_per_atom": 0.24, "mean_states_per_eV_per_atom_in_ranges_from_the_fermi_level": {"−1.5 to 0 eV": 0.33, "−0.3 to 0 eV": 0.24, "0 to 0.3 eV": 0.24, "0 to 1.5 eV": 1.67}, "shares_at_the_fermi_level_percent": {"Gd 5d": 61, "Si 3p": 9, "Al 3p": 9, "Gd 4f": 7, "I 5p": 5, "the rest": 9}, "states_at_the_fermi_level_per_eV_per_atom_of_its_element": {"Gd 5d": 0.44, "Gd 4f": 0.047, "Al 3p": 0.13, "Si 3p": 0.13, "I 5p": 0.038}}, "structure": {"cell": {"a": 4.152, "c": 11.549}, "sites": [["Gd", "1a", 0, 0, 0], ["Gd", "1a", 0, 0, 0.3498], ["Al", "1b", "1/3", "2/3", 0.1617], ["Si", "1c", "2/3", "1/3", 0.1901], ["I", "1b", "1/3", "2/3", 0.5264], ["I", "1c", "2/3", "1/3", 0.8237]], "relaxed_in": "r²SCAN+rVV10", "starting_structure": "a calculated one from the Open Quantum Materials Database"}, "ground_state": {"method": "r²SCAN+rVV10", "program": "our DFT code", "energy_above_hull_meV_per_atom": 0, "magnetic_order": "antiferromagnetic"}, "notes_on_the_results": {"notes": ["Part of Gd 5d lies far down, among the s bands, which pull its lower mark down to −8.2 eV, and can pull its centre too, which comes out at −2.83 eV, so neither is given as a value.", "Part of Al 3p lies far down, among the s bands, which pull its lower mark down to −9.0 eV, and can pull its centre too, which comes out at −3.61 eV, so neither is given as a value.", "Within 1.5 eV of the Fermi level the density of states, per eV and atom and averaged over about 0.1 eV, is highest (7.60) at +1.35 eV. It stays above half of that from +1.18 to +1.43 eV. Unaveraged, it is under 0.002, as in a gap or a very light band, from about −1.81 to −1.41 eV.", "The remaining notes are on the crystal's structure and ground state.", "r²SCAN+rVV10 can choose the wrong magnetic order in a metal."]}, "run_times": {"this_property": ["Our DFT code, r²SCAN+rVV10 single point with density of states (12 atoms, 135 k-points, 864-point k-mesh for the density of states, spin-polarised): 94 s on 16 vCPUs (AMD EPYC)."]}}